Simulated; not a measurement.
{"title": "Diffusion of H through ScAl, as an interstitial", "series": ["H in intermetallic compounds, between the sites", "Light impurities in ScAl, between the sites"], "method": "Plane-wave PAW DFT in VASP 6.6.1, in a neutral periodic cell of the ideal crystal, of fixed size, with no spin–orbit coupling. The supercells have no spin, though PBEsol tested the guest's main structures for a moment. The learned potentials PET-OMat-S 1.0 and PET-MAD-S 1.6 proposed structures and shaped the optimiser's steps, and give none of the values. r²SCAN relaxed them with quicker settings: a coarse 2×2×2 k-mesh, a smearing of 0.2 eV, a cutoff of 400 eV, and softer PAW datasets, some with fewer semicore shells. Those also gave the guest's force constants, by central differences with the host held still. Its final energies are single points at 500 eV, with the recommended or harder datasets, on a 4×4×4 mesh in the coarse mesh's density (Harris's energy), extrapolated from a smearing of 0.1 eV to none. For those each structure was given any symmetry that it had within 0.1 Å, and stretched to those datasets' lattice, which was relaxed at 800 eV. r²SCAN+rVV10, PBEsol and RPBE gave single points at those structures on the coarse mesh, stretched to each one's own lattice (for r²SCAN+rVV10 only to first order, by the pressure), and take r²SCAN's correction for the mesh and its force constants. Each relaxed its own gases and elements.", "search": "Between them the potentials found 8 forms and tried 45 paths. r²SCAN's runs on those that could matter numbered 8 for single points, 2 for relaxations and 3 for searches for saddles. Each new saddle that converged was followed down to its ends. Twenty random cases were searched again, harder and from another seed but with the same potentials. They gave no path that was over 0.02 eV (1%) lower. The guest may push out a host atom that stays near, but the crystal has no other defect. In a real film, grain boundaries are often much faster than the lattice.", "definitions": "A migration barrier is the highest saddle of the lowest path found on which the guest can travel without end in those directions, over its lowest form. Directions are on the conventional cell's three axes. The diffusivity is a lone interstitial's, from harmonic transition-state theory for each hop found, summed over the crystal's network of them. It counts only the guest's own vibrations, and leaves out the host's, tunnelling, recrossing, expansion, melting and changes of phase. The theory fails where a barrier is under a few kT, and an error of 0.1 eV is 0.75 decades at 400 °C. The activation energy and D₀ are those of the tangent to ln D against 1/kT. The permeability is the interstitials' steady flux times a film's thickness, with 1 bar of each named gas on one side and no guest on the other. It assumes a dilute solution, surfaces in equilibrium with the gases, and that no compound of the guest forms, so under a reactive gas it's only a coefficient, to be scaled down to the guest's real activity. A relaxation volume is the defect's swelling of the crystal at a fixed shape: the rise in the cell's pressure times its volume, over the bulk modulus for an even scaling of the perfect crystal. A free crystal's can differ much where the crystal is anisotropic or its atoms shift under pressure, and a small one even in sign. The strain energy is roughly what the even swelling would release, and hasn't been taken off.", "known_errors": "The main method was set against measurements of hydrogen in compounds: 1 of its activation energies was off by 22% (0.10 eV too high). That had too few cases for a verdict. Any other quantity here is unchecked. In tests, a still finer mesh moved barriers by up to 0.04 eV (3%) in eight cases, harder datasets at 600 eV by up to 0.01 eV (1%) in six, and a self-consistent density by as much in five. The fine mesh's own correction can be 0.2 eV (about 10%), so the path that the coarse one chose may not be quite the lowest. The cell's size wasn't tested. Relaxation volumes come from the coarse mesh, and were up to 12% off for five interstitials, and probably about 20% for copper's vacancy, though one doubtful test gave 50%. A hop that seemed to lie well under the highest had only one single point, which can miss its top.", "host": {"name": "ScAl", "structure": "CsCl type", "space_group": "Pm-3m (221)", "r²SCAN lattice constants, Å": [3.372, 3.372, 3.372], "r²SCAN bulk modulus, under a uniform stretch with no relaxation, GPa": 83, "supercell": "108 sites, about 14 Å or more from their images", "formation energy, eV per atom": {"r²SCAN": -0.48, "r²SCAN+rVV10": -0.49, "PBEsol": -0.46, "RPBE": -0.43}, "r²SCAN mean Bader charges, e": {"Sc": 1.28, "Al": -1.28}}, "traps": "In r²SCAN, the Al vacancy binds this guest by 0.67 eV. In r²SCAN, the Sc vacancy binds this guest by 0.11 eV. Such traps lower the effective diffusivity, but not the steady permeation by interstitials.", "values": {"migration barrier in all three dimensions, eV": {"static": {"r²SCAN": 0.27, "r²SCAN+rVV10": 0.28, "PBEsol": 0.27, "RPBE": 0.21}, "with zero-point energies": {"r²SCAN": 0.3, "r²SCAN+rVV10": 0.31, "PBEsol": 0.3, "RPBE": 0.24}}, "agreement": "r²SCAN, r²SCAN+rVV10, PBEsol and RPBE put the lowest static barrier from 0.21 to 0.28 eV, a spread of 26% of r²SCAN's value.", "diffusivity": {"log₁₀ D, with D in m²/s": {"100 °C": {"r²SCAN": -10.3, "r²SCAN+rVV10": -10.5, "PBEsol": -10.4, "RPBE": -9.5}, "400 °C": {"r²SCAN": -8.4, "r²SCAN+rVV10": -8.5, "PBEsol": -8.4, "RPBE": -8.0}, "800 °C": {"r²SCAN": -7.6, "r²SCAN+rVV10": -7.6, "PBEsol": -7.6, "RPBE": -7.3}}, "activation energy at 400 °C, eV": {"r²SCAN": 0.31, "r²SCAN+rVV10": 0.32, "PBEsol": 0.32, "RPBE": 0.25}, "log₁₀ D₀ at 400 °C, with D₀ in m²/s": {"r²SCAN": -6.1, "r²SCAN+rVV10": -6.1, "PBEsol": -6.1, "RPBE": -6.1}}, "r²SCAN's diffusivity of deuterium over that of H": {"100 °C": 1.09, "400 °C": 0.86, "800 °C": 0.77}, "log₁₀ of the permeability, in atoms m⁻¹ s⁻¹": {"under H₂": {"100 °C": {"r²SCAN": 12.6, "r²SCAN+rVV10": 13.0, "PBEsol": 14.6, "RPBE": 11.3}, "400 °C": {"r²SCAN": 15.7, "r²SCAN+rVV10": 15.9, "PBEsol": 16.8, "RPBE": 15.0}, "800 °C": {"r²SCAN": 17.2, "r²SCAN+rVV10": 17.3, "PBEsol": 17.9, "RPBE": 16.7}}}}, "the lowest form, in r²SCAN": {"form": "The guest lies 1.69 Å from the nearest site, which is one of Al.", "guest's nearest atoms' distances, Å": {"Al": [1.95, 1.95], "Sc": [2.31, 2.31, 2.31, 2.31]}, "guest's Bader charge, e": -1.0, "guest's Bader volume, Å³": 8.3, "quanta of the guest's vibrations, meV": [84, 84, 116], "relaxation volume, Å³": 0.8, "strain energy of the fixed cell, eV": 0.0, "atoms around the guest (x y z from it, Å)": "Al 0.00 0.00 1.95; Al 0.00 0.00 -1.95; Sc 1.63 -1.63 0.00; Sc -1.63 1.63 0.00; Sc -1.63 -1.63 0.00; Sc 1.63 1.63 0.00; Al -3.35 0.00 -1.71; Al 0.00 -3.35 -1.71"}, "the highest saddle for travel in all three dimensions, in r²SCAN": {"on a hop in which": "the guest moves 2.38 Å", "form": "The guest lies 1.74 Å from the nearest site, which is one of Sc.", "guest's nearest atoms' distances, Å": {"Sc": [1.81, 1.81], "Al": [1.86]}, "guest's Bader charge, e": -0.94, "guest's Bader volume, Å³": 6.9, "quanta of the guest's vibrations across the path, meV": [103, 238], "relaxation volume, Å³": 3.8, "strain energy of the fixed cell, eV": 0.0, "atoms around the guest (x y z from it, Å)": "Sc 0.36 1.74 -0.36; Sc 0.36 -1.74 -0.36; Al -1.31 0.00 1.31; Al -1.39 0.00 -1.99; Al 1.99 0.00 1.39; Al 2.03 0.00 -2.03; Sc -3.07 -1.68 -0.32; Sc 0.32 -1.68 3.07"}, "path": {"about": "These hops can be repeated without end, with any steps between forms that differ by under 0.35 Å, which are taken to have no barrier and aren't listed. Energies here are r²SCAN's with the quicker settings, which can be 0.1 eV or more off, over form A, which is the lowest. A form with no energy wasn't fully relaxed in DFT, and its shape may be a learned potential's.", "forms": {"A": {"energy, eV": 0.0, "form": "The guest lies 1.69 Å from the nearest site, which is one of Al.", "guest's nearest atoms' distances, Å": {"Al": [1.95, 1.95], "Sc": [2.31, 2.31, 2.31, 2.31]}}}, "hops": [{"from": "A", "to": "A", "in which": "the guest moves 2.38 Å", "top, eV": 0.28}]}, "run_times": ["a perfect crystal, relaxed in r²SCAN in VASP, 4 runs (1 to 2 atoms): 33 to 265 s each on 32 vCPUs (AMD EPYC, Intel Xeon).", "a perfect crystal, relaxed in PBEsol in VASP, 3 runs (1 to 2 atoms): 27 to 106 s each on 32 vCPUs (AMD EPYC).", "a perfect crystal, relaxed in RPBE in VASP, 3 runs (1 to 2 atoms): 27 to 97 s each on 32 vCPUs (AMD EPYC).", "a perfect crystal, relaxed in r²SCAN+rVV10 in VASP, 3 runs (1 to 2 atoms): 52 to 306 s each on 32 vCPUs (AMD EPYC).", "a reference gas, relaxed in r²SCAN in VASP, with its vibrations (2 atoms): 197 s on 16 vCPUs (AMD EPYC).", "a reference gas, relaxed in PBEsol in VASP, with its vibrations (2 atoms): 195 s on 16 vCPUs (AMD EPYC).", "a reference gas, relaxed in RPBE in VASP, with its vibrations (2 atoms): 90 s on 16 vCPUs (AMD EPYC).", "a reference gas, relaxed in r²SCAN+rVV10 in VASP, with its vibrations (2 atoms): 550 s on 16 vCPUs (AMD EPYC).", "single points in r²SCAN and r²SCAN+rVV10 in VASP, with Bader charges by critic2, and r²SCAN's levels on the fine mesh, 3 runs (108 to 109 atoms): 2,870 to 4,859 s each on 32 vCPUs (AMD EPYC, Intel Xeon).", "a PBEsol single point in VASP, on the coarse mesh, 3 runs (108 to 109 atoms): 696 to 1,040 s each on 16 vCPUs (AMD EPYC).", "a RPBE single point in VASP, on the coarse mesh, 3 runs (108 to 109 atoms): 857 to 923 s each on 16 vCPUs (Intel Xeon).", "a search for forms and paths with the learned potential PET-OMat-S 1.0, which only proposes structures (109 atoms): 362 s on 8 vCPUs (AMD EPYC).", "a search for forms and paths with the learned potential PET-MAD-S 1.6, which only proposes structures (109 atoms): 452 s on 8 vCPUs (AMD EPYC).", "the choice of the next runs, with any further paths from the learned potential PET-OMat-S 1.0, 4 runs: 2 to 3 s each on 4 vCPUs (AMD EPYC).", "a r²SCAN single point in VASP, to screen a proposed structure, 8 runs (109 atoms): 651 to 1,698 s each on 16 vCPUs (AMD EPYC, Intel Xeon).", "a r²SCAN relaxation in VASP, with the guest's force constants, 2 runs (109 atoms): 3,156 to 7,931 s each on 32 vCPUs (AMD EPYC).", "a r²SCAN search for a saddle in VASP, with the guest's force constants and a descent to its ends, 3 runs (109 atoms): 1,762 to 6,145 s each on 32 vCPUs (AMD EPYC).", "PBEsol single points in VASP, with and without spin, 2 runs (109 atoms): 2,154 to 2,195 s each on 16 vCPUs (AMD EPYC, Intel Xeon)."]}